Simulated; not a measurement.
{"formula": "Ba2In2Sn", "space_group": "C2/m", "property": "optical response and colour of a metal", "method": {"name": "r²SCAN", "program": "dft", "known_error": "In our tests on 21 metals, its reflectance near 633 nm missed the measured one by 4 percentage points in the median, but by 19 to 28 in copper, TiN and AuAl₂, and in an earlier test by 38 in VN."}, "notes": ["The spectrum is that of independent particles, without local fields or spin–orbit coupling. The free electrons' damping isn't calculated, but taken as 0.1 eV. The transitions between bands are smeared by 0.1 eV, and their lifetimes, which would smooth peaks and dips, are left out.", "A reflectance is a flat surface's at normal incidence, and the colour is that of its mirror reflection in daylight. They and ε are means over polarisations. The film is free-standing and has that mean ε, and the sunlight is AM1.5G. The sphere is far smaller than the wavelength, and a value for a range is a mean over photon energy.", "The lowest plasmon is taken as the first energy at which ε₁ rises through zero with an ε₂ under 2, or under 5 if that zero is sharp. The strongest peak of energy loss can lie far higher. Over 8 eV ε₁ often grazes zero, so the plasmon can be many eV wide, and another zero could have counted. Its energy hasn't been tested against measurement."], "values": {"unscreened_plasma_energy_of_free_electrons_eV": 2.07, "least_unscreened_plasma_energy_over_polarisations_eV": 1.06, "polarisation_of_plasmon_and_onset": "in the direction in which the crystal conducts best", "lowest_plasmon_eV": 9.95, "interband_onset_eV": null, "reflectance_percent": {"450 nm": 46, "550 nm": 44, "633 nm": 46, "650 nm": 46}, "permittivity_at_633_nm": {"ε1": 2.6, "ε2": 15}, "interband_ε2": {"0.5 eV": 18, "0.75 eV": 16, "1 eV": 24, "1.25 eV": 17, "1.5 eV": 17, "2 eV": 14, "3 eV": 11, "5 eV": 5.3}, "colour_CIELAB": {"L*": 73, "a*": 0, "b*": -1, "C*": 1}, "sunlight_absorbed_by_an_opaque_piece_percent": 53, "daylight_through_a_10_nm_film_percent": 31, "width_of_hyperbolic_range_eV": 0.16, "absorption_of_a_small_sphere_in_water_um2_per_um3": {"400 to 700 nm": 17, "700 to 1350 nm": 5.9}, "mean_interband_ε2_from_800_to_2500_nm": 18}, "structure": {"cell": {"a": 13.412, "b": 4.813, "c": 12.881, "beta": 114.37}, "sites": [["Ba", "4i", 0.1027, 0, 0.3952], ["Ba", "4i", 0.287, 0, 0.849], ["In", "4i", 0.0585, 0, 0.9322], ["In", "4i", 0.3834, 0, 0.3898], ["Sn", "4i", 0.4419, 0, 0.1907]], "relaxed_in": "r²SCAN", "starting_structure": "a calculated one from the Alexandria database"}, "ground_state": {"method": "r²SCAN", "program": "dft", "energy_above_hull_meV_per_atom": 89, "magnetic_order": "none"}, "notes_on_the_results": {"notes": ["The free electrons' plasma energy is 2.07 eV (3.0 along b, 1.7 at 16° from a and 1.1 at 41° from c). The plasmon is given for light polarised in the direction in which the crystal conducts best. That polarisation's ε₁ first rises through zero at 0.66 eV, but with an ε₂ of 13 that is too damped to count as a plasmon. The lowest zero that is sharp, or has little loss, is the plasmon at 9.95 eV.", "Up to 8 eV, the mean ε₂ of the transitions between bands has a local peak of 24 at 1.0 eV. For light polarised in the direction in which the crystal conducts best, the ε₂ of the transitions between bands is already over 1 at 0.3 eV, the lowest energy that is looked at, so no onset is given. A clear window, in which it stays under 1 just above the plasmon, is looked for only where the plasmon lies under 5 eV.", "At 633 nm, by axis, ε is 1.6 + 16i along b, 2.1 + 13i at 35° from c and 4.1 + 17i at 11° from a. Depending on the polarisation, the reflectance runs from 39 to 50%, a contrast of 11 points.", "The absorption of a small sphere of it in water has no strong, clear peak between 0.5 and 5 eV, but rises to 98 μm² per μm³ by 5 eV. The sphere's plasmon needs ε₁ near −3.5 and a small ε₂.", "From 0.3 eV, the lowest energy that is looked at, to 0.46 eV the crystal is hyperbolic: ε₁ is negative for one polarisation and positive for another, and in both larger in size than ε₂. The loss matters least at 0.33 eV, where ε is −53 + 33i along b and 30 + 24i perpendicular to the ab plane. Its upper end is set by the negative ε₁, and just beyond it ε is −18 + 19i along b."]}, "run_times": {"this_property": ["r²SCAN single point with independent-particle optics (10 atoms, 180 k-points, 181 bands, k·p interpolation between the k-points): 33 s on 16 vCPUs (AMD EPYC)."]}}